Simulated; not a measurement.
{"formula": "GaP", "space_group": "F-43m", "property": "a dopant's or impurity's charge states, levels and formation energy", "of": {"defect": "Bi on Ga's site"}, "series": ["Guests on Ga's site in GaP (F-43m)", "Bi on Ga's site in different crystals"], "results": {"r²SCAN": {"method": {"name": "r²SCAN supercell at one k-point, searched from several starting structures in PBEsol, corrected for its size, and set against HSE06's band edges, with the energies of the states that are stable or nearly so from a larger supercell of 128 atoms", "program": "VASP 6.6.1 for the supercells and the alignment of the band edges, and our DFT code for the host's permittivities, gap in HSE06 and competing phases, with our own scripts for the search, the relaxations and the size correction", "known_error": "As it's run here, against 16 measured levels of s and p elements on a site (12 in Si or Ge), this method was 0.09 eV off on average, or 7% of the gap (34% at worst), where guessing mid-gap is 31% off. That passed our mark. It gave no value for 2 more. The tests of the method as it's run here weren't blind: the calculation, and our rules for which values count, were refined after results on those cases had been seen, though nothing was fitted to them. Formation energies were checked only for 8 interstitial 3d metals in Si, and were 0.43 eV (16%) from measured ones on average, and mostly too low.", "formation_energies": "They are VASP's, all lowered by 0.03 eV, which is our DFT code's difference from it on single points at a charge of 0, each with its own elements. That is because VASP's PAW files here are lighter."}, "values": {"host_band_gap_in_HSE06_eV": 2.26, "stable_charges": [2, 1, 0], "transition_levels": [{"charges": "+2/+1", "above_valence_band_eV": 0.38, "below_conduction_band_eV": 1.88}, {"charges": "+1/0", "above_valence_band_eV": 1.02, "below_conduction_band_eV": 1.24}], "formation_energy_with_fermi_level_at_valence_band_top_eV": {"+2": 0.76, "+1": 1.13, "0": 2.15, "-1": 4.51, "-2": 6.98, "-3": 9.77}, "formation_energy_with_fermi_level_in_mid_gap_eV": 2.15, "growth_for_these_energies": {"favours_the_defect": "most", "chemical_potentials_from_elements_at_0_K_eV": {"Bi": 0.0, "Ga": -1.05}, "in_equilibrium_with": ["elemental Bi", "elemental P"]}, "unpaired_electrons": {"+2": 0, "+1": 1, "0": 0}}, "bader_charges": {"method": "Bader's partition of r²SCAN's density in our DFT code, on VASP's structures and spins, in units of e. They are usually much smaller than formal charges.", "by_the_cell's_charge": {"+2": {"guest": 0.8, "atom_that_it_replaces": 0.92, "nearest_neighbours": [{"element": "P", "count": 4, "mean_charge": -0.74, "in_the_perfect_crystal": -0.92}]}, "+1": {"guest": 0.81, "atom_that_it_replaces": 0.92, "nearest_neighbours": [{"element": "P", "count": 4, "mean_charge": -0.83, "in_the_perfect_crystal": -0.92}]}, "0": {"guest": 0.82, "atom_that_it_replaces": 0.92, "nearest_neighbours": [{"element": "P", "count": 4, "mean_charge": -0.92, "in_the_perfect_crystal": -0.92}]}}}, "second_code": {"method": "Our DFT code repeated the stable states in r²SCAN as single points on VASP's structures and spins, with its own PAW files and its own energies of the elements. It then searched each for a lower electronic state, with the spin free and the atoms held. The structures, the band edges, any change in a larger supercell and any hydrogen-like estimate are taken from the first calculation, so those aren't checked.", "levels_above_valence_band": {"(+2/+1)": {"VASP_eV": 0.38, "dft_eV": 0.41, "difference_as_percent_of_the_gap": 1.3}, "(+1/0)": {"VASP_eV": 1.02, "dft_eV": 1.02, "difference_as_percent_of_the_gap": -0.1}}, "formation_energy_from_the_elements_in_mid_gap": {"VASP_eV": 3.23, "dft_eV": 3.2, "difference_as_percent": -0.9}, "search_by_charge": {"+2": "It found no state more than 0.05 eV lower.", "+1": "It found no state more than 0.05 eV lower.", "0": "It found no state more than 0.05 eV lower."}}, "g0w0": {"method": "Our DFT code ran G₀W₀ from r²SCAN, without spin–orbit coupling, on the host's own cell, with a k-mesh of 4×4×4, and on the defect's closed shells, with the supercell's 54 sites and one k-point. A closed shell's quasiparticle gives the level with the atoms held, and our own code corrects that for the cell's size, taking its charge as a point. VASP's energy of the relaxation that follows is added where an electron leaves, and subtracted where one arrives. A level that takes several electrons at once is the mean of its steps. These levels weren't converged in the cell's size or checked against measurements, and a d or f level can depend strongly on the functional from which G₀W₀ starts.", "host's_gap_eV": 2.4, "levels": {"(+2/+1)": {"r²SCAN's_level_as_percent_of_HSE06's_gap": 17, "G₀W₀'s_level_above_its_valence_band_eV": 0.48, "as_percent_of_its_gap": 20, "steps": [{"from_charge": 2, "to_charge": 1, "G₀W₀'s_level_with_the_atoms_held_eV": 0.78, "r²SCAN's_relaxation_energy_eV": 0.22, "change_in_a_larger_supercell_eV": -0.08}]}, "(+1/0)": {"r²SCAN's_level_as_percent_of_HSE06's_gap": 45, "G₀W₀'s_level_above_its_valence_band_eV": 1.09, "as_percent_of_its_gap": 45, "steps": [{"from_charge": 0, "to_charge": 1, "G₀W₀'s_level_with_the_atoms_held_eV": 0.87, "r²SCAN's_relaxation_energy_eV": 0.28, "change_in_a_larger_supercell_eV": -0.06}]}}}}, "HSE06": {"method": {"name": "HSE06 supercell at one k-point, with the atoms relaxed from where r²SCAN left them after a search in PBEsol, and corrected for its size, with r²SCAN's changes of energy in a larger supercell of 128 atoms", "program": "Our DFT code, after the semilocal runs in VASP 6.6.1, with our own scripts for the search, the relaxations and the size correction", "known_error": "As it's run here, against 18 measured levels of s and p elements on a site (13 in Si or Ge), this method was 0.08 eV off on average, or 9% of the gap (36% at worst), and mostly too high, where guessing mid-gap is 32% off. That passed our mark. The tests of the method as it's run here weren't blind: the calculation, and our rules for which values count, were refined after results on those cases had been seen, though nothing was fitted to them."}, "values": {"host_band_gap_eV": 2.26, "stable_charges": [2, 1, 0], "transition_levels": [{"charges": "+2/+1", "above_valence_band_eV": 0.51, "below_conduction_band_eV": 1.75}, {"charges": "+1/0", "above_valence_band_eV": 1.03, "below_conduction_band_eV": 1.23}]}}, "DD-RSH-CAM": {"method": {"name": "DD-RSH-CAM supercell at one k-point, with the atoms relaxed from where r²SCAN left them after a search in PBEsol, and corrected for its size, with r²SCAN's changes of energy in a larger supercell of 128 atoms", "program": "Our DFT code, after the semilocal runs in VASP 6.6.1, with our own scripts for the search, the relaxations and the size correction", "known_error": "As it's run here, against 16 measured levels of s and p elements on a site (13 in Si or Ge), this method was 0.10 eV off on average, or 10% of the gap (42% at worst), and mostly too high, where guessing mid-gap is 31% off. That passed our mark. It gave no value for 2 more. The tests of the method as it's run here weren't blind: the calculation, and our rules for which values count, were refined after results on those cases had been seen, though nothing was fitted to them."}, "values": {"host_band_gap_eV": 2.31, "stable_charges": [2, 1, 0], "transition_levels": [{"charges": "+2/+1", "above_valence_band_eV": 0.61, "below_conduction_band_eV": 1.7}, {"charges": "+1/0", "above_valence_band_eV": 1.1, "below_conduction_band_eV": 1.21}]}}}, "formation_energy_from_the_elements_in_mid_gap": {"about": "The guest comes from its element at 0 K, and any atom that it replaces returns to its own, so no compound limits their chemical potentials. The Fermi level is in the middle of HSE06's gap, and each method has its own lowest charge there. The elements have r²SCAN's structures and magnetic orders in each method, but for weak moments and moves worth under 0.05 eV, and any change that r²SCAN found in a larger supercell is added in each. Unless it's noted otherwise, the r²SCAN and rev-vdW-DF2 values are VASP's, shifted by our DFT code's difference from it on single points in r²SCAN. The HSE06 value comes from the same code and supercells as its levels, with no dispersion forces. The rev-vdW-DF2 value comes from single points in VASP on r²SCAN's structures and spins, at each charge within 0.5 eV of the lowest in r²SCAN. HSE06's and rev-vdW-DF2's formation energies haven't been checked against measurements.", "r²SCAN": {"program": "VASP, shifted towards our DFT code", "charge": 0, "energy_eV": 3.2}, "HSE06": {"program": "our DFT code", "charge": 0, "energy_eV": 3.31, "by_charge_with_fermi_level_at_valence_band_top_eV": {"+2": 1.76, "+1": 2.27, "0": 3.31}}, "rev-vdW-DF2": {"program": "VASP, shifted towards our DFT code", "charge": 0, "energy_eV": 2.94}, "agreement": {"on_the_sign": "they agree", "spread_eV": 0.37, "spread_as_percent_of_the_mean_size": 12}}, "explaining_quantities": {"about": "These are for the first supercell, and the charges that came out stable, except those whose energy is only an estimate. Each functional relaxes from the last one's structure, and stops once it's predicted to gain under 8 meV more (16 in r²SCAN, after its first step), so distances may be a few hundredths of an Å off its own minimum, or still the last one's. One k-point can split bonds that should be equal, by as much as 6% for a soft centre in a narrow gap, and so a splitting of that size doesn't show a real distortion. A guest's move off its site may be false too. Orbitals are Kohn–Sham ones at the supercell's one k-point, which misses the band edges, and count from that functional's own valence-band top with no correction for the cell's charge, so they aren't transition levels. The nearest atoms needn't all be bonded.", "host_band_edges_on_r²SCAN's_structure_with_the_mean_potentials_aligned": {"r²SCAN": {"valence_band_top_eV": 0.0, "conduction_band_bottom_eV": 1.85}, "HSE06": {"valence_band_top_eV": -0.25, "conduction_band_bottom_eV": 2.01}}, "host_static_permittivity_in_r²SCAN_principal_values": [11.4, 11.4, 11.4], "r²SCAN": {"moments_and_shares": "within VASP's atomic spheres", "nearest_atoms_of_the_replaced_atom_Å": {"P": [2.36, 2.36, 2.36, 2.36]}, "by_charge": {"+2": {"no_atom_moved_in_this_functional": true, "nearest_atoms_Å": {"P": [2.58, 2.58, 2.59, 2.59]}, "guest_off_its_site_Å": 0.08, "largest_move_of_a_host_atom_Å": 0.29, "the_cell's_moment_μB": 0, "highest_filled_orbital": {"eV": -0.22, "percent_on_the_guest": 1}, "lowest_empty_orbital": {"eV": 0.74, "percent_on_the_guest": 21}}, "+1": {"no_atom_moved_in_this_functional": true, "nearest_atoms_Å": {"P": [2.63, 2.63, 2.63, 2.63]}, "guest_off_its_site_Å": 0.02, "largest_move_of_a_host_atom_Å": 0.28, "the_cell's_moment_μB": 1, "moment_on_the_guest_μB": 0.01, "highest_filled_orbital": {"eV": 0.59, "percent_on_the_guest": 20}, "lowest_empty_orbital": {"eV": 1.11, "percent_on_the_guest": 20}}, "0": {"nearest_atoms_Å": {"P": [2.66, 2.68, 2.68, 2.68]}, "guest_off_its_site_Å": 0.32, "largest_move_of_a_host_atom_Å": 0.42, "the_cell's_moment_μB": 0, "highest_filled_orbital": {"eV": 0.79, "percent_on_the_guest": 20}, "lowest_empty_orbital": {"eV": 2.15, "percent_on_the_guest": 23}}}}, "HSE06": {"moments_and_shares": "Hirshfeld's and Voronoi's, in our DFT code", "nearest_atoms_of_the_replaced_atom_Å": {"P": [2.36, 2.36, 2.36, 2.36]}, "by_charge": {"+2": {"nearest_atoms_Å": {"P": [2.56, 2.56, 2.57, 2.57]}, "guest_off_its_site_Å": 0.06, "largest_move_of_a_host_atom_Å": 0.25, "the_cell's_moment_μB": 0, "highest_filled_orbital": {"eV": -0.28, "percent_on_the_guest": 0}, "lowest_empty_orbital": {"eV": 1.29, "percent_on_the_guest": 13}}, "+1": {"nearest_atoms_Å": {"P": [2.6, 2.61, 2.61, 2.61]}, "guest_off_its_site_Å": 0.01, "largest_move_of_a_host_atom_Å": 0.25, "the_cell's_moment_μB": 1, "moment_on_the_guest_μB": 0.09, "highest_filled_orbital": {"eV": 0.73, "percent_on_the_guest": 13}, "lowest_empty_orbital": {"eV": 1.55, "percent_on_the_guest": 13}}, "0": {"nearest_atoms_Å": {"P": [2.64, 2.65, 2.66, 2.66]}, "guest_off_its_site_Å": 0.3, "largest_move_of_a_host_atom_Å": 0.41, "the_cell's_moment_μB": 0, "highest_filled_orbital": {"eV": 0.9, "percent_on_the_guest": 13}, "lowest_empty_orbital": {"eV": 2.59, "percent_on_the_guest": 12}}}}, "DD-RSH-CAM": {"moments_and_shares": "Hirshfeld's and Voronoi's, in our DFT code", "nearest_atoms_of_the_replaced_atom_Å": {"P": [2.36, 2.36, 2.36, 2.36]}, "by_charge": {"+2": {"nearest_atoms_Å": {"P": [2.56, 2.56, 2.57, 2.57]}, "guest_off_its_site_Å": 0.07, "largest_move_of_a_host_atom_Å": 0.26, "the_cell's_moment_μB": 0, "highest_filled_orbital": {"eV": -0.27, "percent_on_the_guest": 0}, "lowest_empty_orbital": {"eV": 1.45, "percent_on_the_guest": 13}}, "+1": {"nearest_atoms_Å": {"P": [2.6, 2.6, 2.61, 2.61]}, "guest_off_its_site_Å": 0.01, "largest_move_of_a_host_atom_Å": 0.25, "the_cell's_moment_μB": 1, "moment_on_the_guest_μB": 0.1, "highest_filled_orbital": {"eV": 0.78, "percent_on_the_guest": 13}, "lowest_empty_orbital": {"eV": 1.7, "percent_on_the_guest": 13}}, "0": {"nearest_atoms_Å": {"P": [2.63, 2.65, 2.66, 2.66]}, "guest_off_its_site_Å": 0.35, "largest_move_of_a_host_atom_Å": 0.41, "the_cell's_moment_μB": 0, "highest_filled_orbital": {"eV": 0.91, "percent_on_the_guest": 13}, "lowest_empty_orbital": {"eV": 2.64, "percent_on_the_guest": 13}}}}}, "structure": {"host": {"relaxed_in": "r²SCAN", "relaxed_by": "our DFT code", "cell": {"a": 5.452}, "sites": [["Ga", "4a", 0, 0, 0], ["P", "4c", 0.25, 0.25, 0.25]], "starting_structure": "a measured one from the Crystallography Open Database"}, "defect_in_r²SCAN": {"supercell_vectors_Å": [[-8.178, 0.0, 8.178], [0.0, 8.178, 8.178], [-8.178, 8.178, 0.0]], "the_16_nearest_atoms_from_the_guest_by_charge_Å": {"+2": [["P", 1.46, -1.56, -1.44], ["P", -1.44, -1.56, 1.47], ["P", 1.53, 1.41, 1.54], ["P", -1.53, 1.43, -1.53], ["Ga", -2.78, 2.7, 0.05], ["Ga", 0.05, 2.71, -2.78], ["Ga", 2.79, 2.7, -0.02], ["Ga", -0.03, 2.7, 2.79], ["Ga", 2.77, -0.05, -2.75], ["Ga", -2.75, -0.05, 2.77], ["Ga", -2.78, -0.15, -2.78], ["Ga", -2.75, -2.84, -0.05], ["Ga", -0.05, -2.84, -2.75], ["Ga", 2.79, -0.16, 2.8], ["Ga", 2.77, -2.85, 0.07], ["Ga", 0.07, -2.84, 2.77]], "+1": [["P", 1.51, -1.52, -1.52], ["P", -1.52, -1.52, 1.51], ["P", 1.52, 1.51, 1.52], ["P", -1.52, 1.51, -1.52], ["Ga", 2.76, -0.06, 2.76], ["Ga", -0.04, 2.75, 2.77], ["Ga", 0.03, 2.75, -2.77], ["Ga", 2.77, 2.76, -0.03], ["Ga", -2.77, 2.75, 0.03], ["Ga", -2.77, -0.06, -2.77], ["Ga", 2.76, -2.78, 0.02], ["Ga", 0.03, -2.78, 2.76], ["Ga", -2.76, -2.78, -0.03], ["Ga", -0.03, -2.78, -2.76], ["Ga", -2.78, 0.01, 2.77], ["Ga", 2.77, 0.01, -2.78]], "0": [["P", 1.38, 1.81, 1.38], ["P", -1.83, -1.33, 1.43], ["P", -1.53, 1.57, -1.53], ["P", 1.44, -1.33, -1.83], ["Ga", -0.22, -2.55, 2.6], ["Ga", 2.61, -2.56, -0.22], ["Ga", 2.6, 0.22, 2.6], ["Ga", -0.16, -2.56, -2.95], ["Ga", -2.95, -2.56, -0.16], ["Ga", -0.19, 2.98, 2.59], ["Ga", 2.59, 2.99, -0.19], ["Ga", 2.62, 0.23, -2.98], ["Ga", -2.98, 0.23, 2.62], ["Ga", -2.87, 0.17, -2.87], ["Ga", -2.88, 2.91, -0.14], ["Ga", -0.14, 2.91, -2.88]]}}}, "notes": {"on all the methods": ["Charges from +2 to −4 were calculated, in a supercell of 54 atoms whose images lie 11.6 Å apart. There, at one mean-value k-point, away from Γ, VASP relaxed 70 defect structures with PBEsol, and then, with r²SCAN, the best at each charge that the defect held. A relaxation stops, often at its first step in the second functional, once it is predicted to gain under 4 meV more in the first or 8 meV in the second (16 after its first step), and that gain is counted. One that runs out of steps may have up to 50 meV left. The size correction (after Kumagai and Oba) uses a static permittivity of 11.4. Of the structures in PBEsol, 36 began from random distortions, at charges of +2, +1, 0, −1 and −2. Where PBEsol left other forms near the best there, the lowest few were relaxed in r²SCAN too. Last, nine in PBEsol began from the best structure of a nearby charge. That stage found no clearly lower state that is counted. Since the first supercell's size can decide between close structures, one more of them, at a charge of 0, was relaxed in r²SCAN in a larger one too. No clearly lower state came of that.", "Spin–orbit coupling is left out, and could move a level in the 6p shell of Bi by half an eV or more, though hardly one in its 6s shell.", "Only the nearest neighbours are listed, so longer bonds may be left out.", "Every value leaves out spin–orbit coupling, which in r²SCAN narrows the host's gap by 0.03 eV (1%).", "The host was relaxed with its symmetry kept. On a coarser k-mesh that both codes took, VASP's gap with the supercell's PAW files differs from our DFT code's in HSE06 by +0.000 eV (+0.0%), and in DD-RSH-CAM by +0.011 eV (+0.5%).", "DD-RSH-CAM's share of exact exchange comes from the electronic permittivity in r²SCAN, and wasn't made self-consistent. Fitted to the screening in the random-phase approximation on r²SCAN's bands, its inverse range is 1.25 Å⁻¹.", "The search can still miss a lower structure. In 91 settled defects of a random sample, twelve further random starting structures at each charge that they held lowered the least energy at some Fermi level by over 0.1 eV in 11, in r²SCAN's first supercell. The median of those falls was 0.4 eV (17% of the gap), and the largest 1.9 eV. Counting unstable charges too, 27 of 424 states fell by over 0.1 eV. This record's values include no such further random structures.", "To scale any error here, 0.1 eV is 4.4% of this crystal's gap in HSE06. The tests and other runs of ours that the methods' notes cite mostly used earlier builds of the programs."], "on r²SCAN": ["Aligned by the mean electrostatic potential, HSE06's valence-band top lies 0.25 eV below r²SCAN's, and its conduction-band bottom 0.16 eV above r²SCAN's, whose gap is 1.85 eV with the supercell's settings. Unless it is said below, a deep level stays put while those edges move, so its depth changes by that edge's shift.", "With r²SCAN, VASP also relaxed the states that are stable or nearly so in a larger supercell, of 128 atoms whose images lie 15.4 Å apart, and corrected them likewise. That changed their energies by +0.02 eV at +2, −0.06 eV at +1, −0.12 eV at 0, −0.17 eV at −1 and −0.07 eV at −2. The results include those changes, while the structures and the relaxation that follows a capture are the first cell's. Any other charge takes the change of the nearest one that was repeated. Counting from the valence-band top, the first cell alone gave (+2/+1) at 0.46 eV; (+1/0) at 1.08 eV. A still larger cell might move the formation energy by up to as much again, either way.", "No negative state was found to be stable in the gap (though the crossing (0/−1) lies only 0.09 eV inside the conduction band).", "At a charge of +2, it has 4 P at 2.58 Å, where Ga had 4 P at 2.36 Å. At a charge of +1, with one unpaired electron and 87% of the atoms' spin on four P, it has 4 P at 2.63 Å, where Ga had 4 P at 2.36 Å. At a charge of 0, it has 4 P at 2.67 Å, where Ga had 4 P at 2.36 Å, and lies 0.3 Å off the site.", "At a charge of −2 it or the atoms near it can rearrange, but the best such structure that was found misses being stable by 0.31 eV where it comes nearest: it has 4 P at 2.61 to 2.95 Å and 1 Ga at 2.91 Å, where Ga had 4 P at 2.36 Å, and lies 0.9 Å off the site, and one P atom has moved 1.2 Å away from the defect's site.", "Of that relaxation, 0.04 eV is the correction for the cell's size, mostly for the ions' polarisation beyond it. The motion and its forces are only those within the cell. By the forces that set off that motion, the phonons' mean energy is 37 meV, and so the Huang–Rhys factor is 5.9. That makes the band 0.21 eV wide at half its height in the cold, and 0.27 eV at 300 K. The two states' parabolas cross 1.2 eV up, which is the classical barrier to capture without light. Any error in HSE06's gap passes into these energies. Stiff modes rule the phonons' mean energy, so the Huang–Rhys factor is a lower bound. In our tests of an earlier version of this method in GaN, emission peaks were 0.15 to 0.9 eV too low, or 4 to 26% of its gap.", "With the Fermi level at the valence-band top, the formation energy is 12.69 eV at a charge of −4. By these runs that charge is never stable, and in a larger cell the defect may not keep it.", "The chemical potentials rest on energies at 0 K in r²SCAN, by our DFT code, of the elements, the host and any competing phases, each relaxed within its symmetry and searched for lower magnetic states in small cells. Those phases were picked from lists of known and predicted crystals by earlier calculations and learned potentials' estimates, so one may have been missed. Unmeasured cells that seem to be only the host with a little of the guest weren't counted."], "on HSE06": ["Our DFT code then relaxed the perfect cell and eight of the defect's structures in HSE06, on the same lattice. The perfect cell's atoms hardly moved. The valence-band top is the perfect cell's highest level, moved by HSE06's step from its k-point to the true top, and the gap of 2.3 eV is HSE06's by our DFT code.", "At each structure's end our DFT code searched for a lower electronic state, with the net spin free. The atoms were held in that search, so it can miss a state that is lower only once they have moved. For the states that count it found none more than 0.03 eV lower.", "With r²SCAN, VASP also relaxed the states that are stable or nearly so in a larger supercell, of 128 atoms whose images lie 15.4 Å apart, and corrected them likewise. That changed their energies by +0.02 eV at +2, −0.06 eV at +1, −0.12 eV at 0, −0.17 eV at −1 and −0.07 eV at −2. HSE06 wasn't run in that cell, and its energies at those charges are given the same changes. Any other charge takes the change of the nearest one that was repeated.", "No negative state was found to be stable in the gap (though the crossing (0/−1) lies only 0.09 eV inside the conduction band).", "At a charge of +2, it has 4 P at 2.57 Å, where Ga had 4 P at 2.36 Å. At a charge of +1, with one unpaired electron and 74% of the atoms' spin on four P and one Bi, it has 4 P at 2.61 Å, where Ga had 4 P at 2.36 Å. At a charge of 0, it has 4 P at 2.64 to 2.66 Å, where Ga had 4 P at 2.36 Å, and lies 0.3 Å off the site.", "At a charge of −2 it can rearrange, but the best such structure that was found misses being stable by 0.29 eV where it comes nearest: it has 4 P at 2.60 to 2.97 Å and 1 Ga at 2.87 Å, where Ga had 4 P at 2.36 Å, and lies 0.9 Å off the site, and one P atom has moved 1.2 Å away from the defect's site.", "The defect's own relaxation in HSE06 gained 0.01 eV at +2, 0.01 eV at +1, 0.01 eV at 0, 0.02 eV at −1, 0.03 eV at −2, 0.01 eV at −3 and 0.01 eV at −4.", "The atoms then move, by 5.0 amu^½ Å in mass-weighted distance, and give 0.23 eV to phonons, so the emission peaks at 0.99 eV. Of that relaxation, 0.04 eV is the correction for the cell's size, mostly for the ions' polarisation beyond it. The motion and its forces are only those within the cell. By the forces that set off that motion, the phonons' mean energy is 35 meV. That makes the band 0.21 eV wide at half its height in the cold, and 0.28 eV at 300 K. The two states' parabolas cross 1.1 eV up, which is the classical barrier to capture without light. Any error in HSE06's gap passes into these energies. Stiff modes rule the phonons' mean energy, and far softer ones the atoms' motion, so that Huang–Rhys factor can't be trusted. This hybrid's light, as it's calculated here, wasn't checked against measurement."], "on DD-RSH-CAM": ["Our DFT code then relaxed the perfect cell and eight of the defect's structures in DD-RSH-CAM, on the same lattice. The perfect cell's atoms hardly moved. The valence-band top is the perfect cell's highest level, moved by DD-RSH-CAM's step from its k-point to the true top, and the gap of 2.3 eV is DD-RSH-CAM's by our DFT code. DD-RSH-CAM's share of exact exchange falls from 100% at short range to 11% at long range, which is the inverse of the crystal's electronic permittivity, and is half way between at 0.4 Å.", "At each structure's end our DFT code searched for a lower electronic state, with the net spin free. The atoms were held in that search, so it can miss a state that is lower only once they have moved. For the states that count it found none more than 0.03 eV lower.", "With r²SCAN, VASP also relaxed the states that are stable or nearly so in a larger supercell, of 128 atoms whose images lie 15.4 Å apart, and corrected them likewise. That changed their energies by +0.02 eV at +2, −0.06 eV at +1, −0.12 eV at 0, −0.17 eV at −1 and −0.07 eV at −2. DD-RSH-CAM wasn't run in that cell, and its energies at those charges are given the same changes. Any other charge takes the change of the nearest one that was repeated.", "No negative state was found to be stable in the gap (though the crossing (0/−1) lies only 0.03 eV inside the conduction band).", "At a charge of +2, it has 4 P at 2.56 Å, where Ga had 4 P at 2.36 Å. At a charge of +1, with one unpaired electron and 73% of the atoms' spin on four P and one Bi, it has 4 P at 2.60 Å, where Ga had 4 P at 2.36 Å. At a charge of 0, it has 4 P at 2.63 to 2.66 Å, where Ga had 4 P at 2.36 Å, and lies 0.3 Å off the site.", "At a charge of −2 it can rearrange, but the best such structure that was found misses being stable by 0.18 eV where it comes nearest: it has 4 P at 2.60 to 2.93 Å and 1 Ga at 2.89 Å, where Ga had 4 P at 2.36 Å, and lies 1.0 Å off the site, and one P atom has moved 1.3 Å away from the defect's site.", "The defect's own relaxation in DD-RSH-CAM gained 0.01 eV at +2, 0.01 eV at +1, 0.02 eV at 0, 0.03 eV at −1, 0.03 eV at −2, 0.03 eV at −3 and 0.03 eV at −4.", "The atoms then move, by 5.6 amu^½ Å in mass-weighted distance, and give 0.26 eV to phonons, so the emission peaks at 0.95 eV. Of that relaxation, 0.04 eV is the correction for the cell's size, mostly for the ions' polarisation beyond it. The motion and its forces are only those within the cell. By the forces that set off that motion, the phonons' mean energy is 34 meV. That makes the band 0.22 eV wide at half its height in the cold, and 0.29 eV at 300 K. The two states' parabolas cross 0.85 eV up, which is the classical barrier to capture without light. Any error in DD-RSH-CAM's gap passes into these energies. Stiff modes rule the phonons' mean energy, and far softer ones the atoms' motion, so that Huang–Rhys factor can't be trusted. This hybrid's light, as it's calculated here, wasn't checked against measurement."]}, "run_times": ["HSE06 single point, with a search for lower states, in our DFT code, 2 runs (54 atoms): 68 to 87 s each on 8 vCPUs (AMD EPYC).", "HSE06 relaxation, with a search for lower states, in our DFT code, 9 runs (54 atoms): 44 to 653 s each on 8 vCPUs (AMD EPYC, Intel Xeon).", "HSE06 band edges of the host in our DFT code (2 atoms): 6 s on 16 vCPUs (AMD EPYC).", "DD-RSH-CAM single point, with a search for lower states, in our DFT code, 2 runs (54 atoms): 83 to 125 s each on 8 vCPUs (AMD EPYC).", "DD-RSH-CAM relaxation, with a search for lower states, in our DFT code, 9 runs (54 atoms): 57 to 1,206 s each on 8 vCPUs (AMD EPYC, Intel Xeon).", "DD-RSH-CAM band edges of the host in our DFT code (2 atoms): 6 s on 16 vCPUs (AMD EPYC).", "HSE06 single point of a reference in our DFT code, 2 runs (2 to 4 atoms): 16 to 23 s each on 8 vCPUs (AMD EPYC).", "r²SCAN single point, with a search for lower states, in our DFT code, 4 runs (54 atoms): 28 to 95 s each on 8 vCPUs (AMD EPYC, Intel Xeon).", "r²SCAN single point of a reference in our DFT code, 2 runs (2 to 4 atoms): 6 s each on 8 vCPUs (AMD EPYC).", "G₀W₀ of the host in our DFT code (2 atoms): 6 s on 16 vCPUs (AMD EPYC).", "G₀W₀ of a doped supercell in our DFT code, 2 runs (54 atoms): 144 to 164 s each on 16 vCPUs (AMD EPYC, Intel Xeon)."]}